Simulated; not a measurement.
{"step": "CHNH2* → CNH2* + H*", "face": "Ti₅Si₃(0001)", "about": "Part of a network of reactions for the thermal atomic layer deposition of Ti5Si3 on itself. The slab was cut from the crystal at rev-vdW-DF2's lattice (a = 7.444, c = 5.105 Å), and is 7.7 Å thick, with its lowest 53% of atoms held and Si and Ti outermost. In rev-vdW-DF2 it had the lowest surface energy of 13 endings of 3 low-index faces that aren't polar, each in its smallest cell, at chemical potentials midway between those of the film's equilibria with its two neighbouring solids. It's a magnet in rev-vdW-DF2, with up to 0.3 μB on an atom, and the learned potentials that proposed its structures take no spin. In rev-vdW-DF2's tests of this slab with Cl, CO and an adatom, a finer k-mesh than the energies' moved an energy of adsorption by up to 0.005 eV (0.2%), and more held layers by 0.08 eV (3.8%), where the percentages are of those energies' mean size. The moments lie in the slab's held underside, and the calculated crystal has none. They vary by a few μB a cell with the method and the k-mesh, at little cost in energy. r²SCAN+rVV10 would make the clean slab a stronger magnet, and 10 meV an atom lower than without spin, but that state isn't used.", "method": "Plane-wave PAW DFT in our DFT code. rev-vdW-DF2 made the structures and vibrations, from starts that learned potentials proposed, and r²SCAN+rVV10, optB88-vdW and RPBE are single points on those structures. optB88-vdW is close kin to rev-vdW-DF2, so their agreement shows little, and RPBE has no dispersion, so it binds large fragments too weakly. A star marks what is adsorbed. Each fragment is alone in its cell on a clean face, where a film that grows is crowded and rough. Energies are electronic, with no zero-point energy unless they say so. The slab is Ti54Si36, with its lowest 48 atoms held, in a cell of 1.44 nm² by 22.5 Å, with a dipole correction. Its k-mesh is 2×2 shifted for structures and 3×3 shifted for energies, which are extrapolated from a Gaussian smearing of 0.2 eV. Each energy had a search for lower electronic states. rev-vdW-DF2's also tested for a magnet, and the other methods have spin only where it found one. Wavenumbers are with the slab held still, so by the reduced mass the stretch of a bond to one of its atoms is too low, by up to about half where that atom is much the lighter. Reactants and products are each at their lowest found, and apart, from runs that aren't among those timed here. Atoms count as bonded within 1.22 times the sum of their covalent radii plus 0.1 Å, and hollows of different stacking aren't told apart.", "search": "The learned potential PET-MAD began 18 scans and 40 guesses with the bonds half made, and refined the lowest, which it also tried at 24 other places. Another learned potential climbed from 32 copies of the lowest tops. DFT tried 4 of the lowest paths, and a lower one may exist. Moves between sites and conformers are taken to be faster than the step. One calculator jumped between all these structures, which is the likely cause of any warning on its trajectory's energy.", "known_errors": ["Against 15 barriers of small molecules on Ru, Rh, Ir and NiAl, derived from measurements (three are those of functionals that match molecular beams, one of them RPBE), the mean absolute error was 0.41 eV (46% of the mean size) in rev-vdW-DF2, 0.50 (55%) in r²SCAN+rVV10, 0.35 (39%) in optB88-vdW and 0.16 (18%) in RPBE. On average rev-vdW-DF2 put the 7 from the gas 0.56 eV (77%) too low, the 5 splittings on the surface 0.29 eV (31%) too low and the 3 recombinations 0.28 eV (22%) too high. In rev-vdW-DF2, 29 differences between them of over 0.2 eV (0.87 on average) were 58% off, and 86% had the right sign. So rev-vdW-DF2 missed our pass mark (0.2 eV and 25%, with differences under 50% off and 85% right in sign). RPBE met it. Trends between faces are barely tested. No measured case had a halogen, a precursor or a large ligand, or was on Mo or a silicide.", "A random 162 steps were searched again on PET-MAD alone, about three times as hard and from another seed. In rev-vdW-DF2 its top was over 0.1 eV lower (about 14% of a typical barrier) in 24, and that much higher in 11. Only 10 of the lower ones were converged saddles that lead to the products, and those were at most 0.5 eV lower.", "As a test of the program alone, VASP made r²SCAN+rVV10 single points on the same structures for 1099 steps of smaller fragments without spin. Its barriers differed from our DFT code's by a mean 0.004 eV (0.6% of their mean size), and by at most 0.03."], "outcome": "The top is a saddle that was converged on DFT's forces, with a negative curvature along its mode. DFT relaxations from its two sides gave the structures before and after it. Those could stop at 0.05 eV/Å, so either may be a shelf and no true minimum.", "top_above_the_reactants_eV": {"rev-vdW-DF2": 0.74, "r²SCAN+rVV10": 0.77, "optB88-vdW": 0.78, "RPBE": 0.78, "range": "0.04 eV, 5% of their mean size (0.04 eV without RPBE)"}, "reaction_energy_eV": {"rev-vdW-DF2": -0.91, "r²SCAN+rVV10": -0.96, "optB88-vdW": -0.91, "RPBE": -0.81, "range": "0.15 eV, 17% of their mean size (0.05 eV without RPBE)", "signs": "agree"}, "rates": {"about": "By transition-state theory, at kT/h over the highest in free energy of the top and the two sides, with no tunnelling, diffusion or count of equivalent paths. Where two fragments meet, a constant is per site, and is to be multiplied by both coverages. The adsorbate's atoms vibrate harmonically on a rigid slab, with imaginary modes and those under 50 cm⁻¹ raised to that, which understates the entropy of what is loosely bound.", "°C": [200, 300, 400], "forward": {"rev-vdW-DF2_zero_point_change_to_the_top_eV": -0.13, "rev-vdW-DF2_prefactor_over_the_top_at_300_°C_per_s": "9.2e+12", "log10_rate_constant_per_s": {"rev-vdW-DF2": [6.4, 7.6, 8.5], "r²SCAN+rVV10": [6.0, 7.3, 8.2], "optB88-vdW": [6.0, 7.2, 8.2], "RPBE": [5.9, 7.2, 8.1], "range": [0.5, 0.4, 0.4], "range_without_RPBE": [0.4, 0.4, 0.3]}}, "backward": {"rev-vdW-DF2_zero_point_change_to_the_top_eV": -0.04, "rev-vdW-DF2_prefactor_over_the_top_at_300_°C_per_s": "7.1e+12", "log10_rate_constant_per_s": {"rev-vdW-DF2": [-4.4, -1.3, 0.8], "r²SCAN+rVV10": [-5.3, -2.1, 0.2], "optB88-vdW": [-4.8, -1.6, 0.6], "RPBE": [-3.8, -0.9, 1.2], "range": [1.5, 1.2, 1.0], "range_without_RPBE": [0.9, 0.8, 0.6]}}}, "in_rev-vdW-DF2": {"apart": {"CHNH2*": "C to 3 Ti; H to 1 Ti; N to 1 Ti", "CNH2*": "C to 3 Ti; N to 1 Ti", "H*": "H to 3 Ti"}, "along_the_path": {"before": {"eV_against_the_top_on_the_structures_mesh": -0.45, "parting_C1–H2_Å": 1.13, "bonded": "C to 1 Si and 2 Ti; H to 1 Ti; N to 1 Ti"}, "top": {"eV_against_the_top_on_the_structures_mesh": 0.0, "parting_C1–H2_Å": 1.41, "bonded": "C to 1 Si and 2 Ti; H to 3 Ti; N to 1 Ti"}, "after": {"eV_against_the_top_on_the_structures_mesh": -0.33, "parting_C1–H2_Å": 2.09, "bonded": "C to 1 Si and 2 Ti; H to 3 Ti; N to 1 Ti"}}, "at_the_top": {"bonds_to_the_slab_Å": {"C1–Si(s)": [1.99], "C1–Ti(s)": [2.02, 2.2], "H2–Ti(s)": [1.88, 2.07, 2.15], "N3–Ti(s)": [2.22]}, "own_bonds_Å": {"C1–N3": 1.43, "N3–H4": 1.02, "N3–H5": 1.02}, "bader_charge_e": -1.29, "bader_charges_e": {"C1": -0.7, "H2": -0.29, "N3": -1.1, "H4": 0.39, "H5": 0.41}, "work_function_eV": {"clean": 4.54, "with_it": 4.09}, "d_band_centre_of_the_bonded_atoms_when_clean_eV": 0.95, "moment_of_the_cell_μB": {"clean": 2.07, "with_it": 2.06}, "largest_move_of_a_slab_atom_Å": 0.14, "wavenumbers_cm-1": "481i 183 252 391 432 476 547 782 787 1098 1139 1385 1552 3348 3460", "structure_Å": "C1 0.00 0.00 1.16; H2 0.00 -1.32 0.66; N3 1.14 -0.15 2.01; H4 1.09 -0.91 2.70; H5 1.48 0.72 2.42; Ti(s) -1.50 -0.48 -0.10; Ti(s) 1.74 -0.47 -0.10; Si(s) 0.08 1.55 -0.09; Ti(s) 0.08 -3.26 -0.25"}}, "doubts": ["Some of these results are doubtful; see the notes after them."], "notes_on_the_results": {"doubts": ["CHNH2* has no spin in r²SCAN+rVV10, which would make the slab a stronger magnet. Its energy includes rev-vdW-DF2's change with spin less the clean slab's, of -0.02 eV.", "CHNH2* had the program's warning on its electronic state: unconfirmed state.", "CNH2* has no spin in r²SCAN+rVV10, which would make the slab a stronger magnet. Its energy includes rev-vdW-DF2's change with spin less the clean slab's, of -0.01 eV.", "CNH2* had the program's warning on its electronic state: unconfirmed state.", "H* has no spin in r²SCAN+rVV10, which would make the slab a stronger magnet. Its energy includes rev-vdW-DF2's change with spin less the clean slab's, of -0.03 eV.", "H* had the program's warning on its electronic state: changed order, unconfirmed state.", "The top has no spin in r²SCAN+rVV10, which would make the slab a stronger magnet. Its energy includes rev-vdW-DF2's change with spin less the clean slab's, of -0.01 eV.", "The top had the program's warning on its electronic state: unconfirmed state."]}, "run_times": ["a search for a fragment's poses with the learned potential PET-MAD (95 atoms): 291 s on 16 vCPUs (Intel Xeon).", "a search for a step's saddles with the learned potential PET-MAD (95 atoms): 675 s on 16 vCPUs (AMD EPYC).", "rev-vdW-DF2 search for a saddle and its ends in our DFT code, with the learned potential PET-MAD choosing the steps, 2 runs (95 atoms): 1,018 to 3,303 s each on 16 vCPUs (AMD EPYC).", "rev-vdW-DF2 relaxation of a slab in our DFT code (90 atoms): 360 s on 16 vCPUs (AMD EPYC).", "rev-vdW-DF2 single point on a slab in our DFT code, with a search for lower electronic states, 5 runs (90 to 95 atoms): 128 to 4,839 s each on 16 vCPUs (AMD EPYC, Intel Xeon).", "r²SCAN+rVV10 single point on a slab in our DFT code, with a search for lower electronic states, 2 runs (90 to 95 atoms): 155 to 187 s each on 16 vCPUs (AMD EPYC).", "optB88-vdW single point on a slab in our DFT code, with a search for lower electronic states, 2 runs (90 to 95 atoms): 1,603 to 2,176 s each on 16 vCPUs (AMD EPYC, Intel Xeon).", "RPBE single point on a slab in our DFT code, with a search for lower electronic states, 2 runs (90 to 95 atoms): 799 to 1,214 s each on 16 vCPUs (AMD EPYC, Intel Xeon).", "searches for saddles and their ends with a learned potential, and not DFT (95 atoms): 12 s on one shared H100.", "rev-vdW-DF2 force constants of an adsorbate by finite differences in our DFT code (95 atoms): 1,093 s on 16 vCPUs (AMD EPYC)."]}